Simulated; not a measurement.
{"formula": "Zn4BeS5", "space_group": "I-4m2", "property": "point defect", "of": {"defect": "Zn on Be's site"}, "method": {"name": "r²SCAN supercell at one k-point, searched from several starting structures in PBEsol, corrected for its size, and set against HSE06's band edges", "program": "VASP 6.6.1, with our DFT code for the band edges and the permittivity, and pydefect 0.10.1 for the correction", "known_error": "This sort of defect wasn't checked systematically, but donors' levels deeper than 0.1 eV were 0.4 eV from measured ones on average, and anion vacancies' 0.6 eV; formation energies were 0.5 eV off for Schottky and Frenkel pairs, nearly all in halides, and a like calculation of neutral oxygen vacancies was 0.8 eV off."}, "notes": ["Charges from +2 to −2 were calculated, in a supercell of 90 atoms whose images lie 11.2 Å apart. There, at one mean-value k-point, away from Γ, VASP relaxed 15 defect structures with PBEsol, and then, with r²SCAN, the best at each charge that the defect held. A relaxation stops, often at its first step in the second functional, once it is predicted to gain under 4 meV more in the first or 8 meV in the second, and that gain is counted. One that runs out of steps may have up to 50 meV left. The size correction (after Kumagai and Oba) uses a static permittivity of 8.2 to 8.5 by axis.", "An electron that might trap itself beside it wasn't sought. Only the nearest neighbours are listed, so longer bonds may be left out. HSE06 often makes so wide a gap too narrow, by a few tenths of an eV or, in the widest, by over 2 eV, so levels may lie further from one edge or both than is given, and one just inside the true gap may be missed. The edges' error also passes into the formation energies of charged states, and of those with a shallow or localised carrier.", "The remaining notes are on the crystal's structure and ground state.", "The gap in r²SCAN is typically 20 to 30% too narrow, by our tests."], "caution": "Some of these results are doubtful; see the notes after them.", "structure": {"cell": {"a": 3.726, "c": 26.625}, "sites": [["Zn", "4e", 0, 0, 0.1981], ["Zn", "4e", 0, 0, 0.4057], ["Be", "2a", 0, 0, 0], ["S", "2c", 0, 0.5, 0.25], ["S", "4f", 0, 0.5, 0.042], ["S", "4f", 0, 0.5, 0.6462]], "relaxed_in": "r²SCAN", "starting_structure": "a calculated one, made by putting other elements into a structure from the Materials Project or the Crystallography Open Database and relaxing it with the learned potential PET-OMat"}, "values": {"host_band_gap_eV": 3.75, "stable_charges": [0], "transition_levels": [], "formation_energy_with_fermi_level_at_valence_band_top_eV": {"0": -0.23}, "formation_energy_with_fermi_level_in_mid_gap_eV": -0.23, "growth_for_these_energies": {"favours_the_defect": "most", "chemical_potentials_from_elements_at_0_K_eV": {"Zn": 0.0, "Be": -0.48}, "in_equilibrium_with": ["the phases into which the crystal would decompose, in its place", "solid BeS from the Materials Project", "solid ZnS from the Materials Project"]}}, "ground_state": {"method": "r²SCAN", "program": "our DFT code", "energy_above_hull_meV_per_atom": 22, "magnetic_order": "none"}, "notes_on_the_results": {"notes": ["Its formation energy is below zero at every Fermi level, so either the crystal takes up this defect in bulk, or a competing phase that would limit it isn't listed.", "Aligned by the mean electrostatic potential, HSE06's valence-band top lies 0.47 eV below r²SCAN's, and its conduction-band bottom 0.18 eV above r²SCAN's, whose gap is 3.11 eV with the supercell's settings. Unless it is said below, a deep level stays put while those edges move, so its depth changes by that edge's shift.", "The defect is neutral at every Fermi level, with no level in the gap.", "At a charge of 0, it has 4 S at 2.34 Å, where Be had 4 S at 2.17 Å.", "These energies put the crystal 22 meV per atom above its competing phases of other formulas, which is within the functional's error, so it is taken as level with them, which narrows the chemical potentials' range or fixes them.", "With the Fermi level at the valence-band top, the formation energy is 1.04 eV at a charge of +2. By these runs that charge is never stable, and in a larger cell the defect may not keep it."]}, "run_times": {"this_property": ["Our DFT code, r²SCAN single point (10 atoms, 49 k-points): 4 s on 4 vCPUs (Intel Xeon 6975P-C).", "Our DFT code, HSE06 single point with band energies (10 atoms, 25 k-points, bands at 3 k-points): 27 s on 16 vCPUs (AMD EPYC).", "Our DFT code, r²SCAN single point with band energies (10 atoms, 144 k-points, bands at 4 k-points): 11 s on 4 vCPUs (AMD EPYC).", "Our DFT code, r²SCAN DFPT Γ-point phonons, permittivity and Born charges with their ground state (10 atoms, 49 k-points, further k-points of its own for the field's response): 24 s on 16 vCPUs (AMD EPYC).", "pydefect, finite-size charge corrections, 14 runs: 2 to 3 s each on 4 vCPUs, summing to 32 s.", "Its runs, timed or not, include those on the perfect crystal, and any on an element, but not those behind its hull of competing phases."]}}